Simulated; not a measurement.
{"formula": "Cs2NaLi3Sb2", "space_group": "Pm", "property": "orbital make-up of the electronic states", "method": {"name": "r²SCAN+rVV10, with Löwdin's projections of the states", "program": "our DFT code", "known_error": "In our tests on 61 crystals, our DFT code and VASP agreed within 0.05 eV on a centre and 1 point on a share nine times in ten, but another choice of orbitals often changes a share by 10 to 60% of itself, and typically moves a centre by 0.1 eV, or by 0.3 for an early metal's d and 0.7 for a metal's p."}, "notes": ["Our DFT code projects the states on free atoms' orbitals, made orthogonal by Löwdin's method, and our own script averages over energy, so counts and shares are approximate.", "A shell's centre is the mean energy of the middle 80% of its filled states, over all its element's atoms, and its marks are the means around their 10% and 90% points. Its count includes its share of the bonds, so a formally empty shell has one too.", "Energies are from the valence-band top, and states are counted down to −17 eV. A shell may have gaps between its marks, so its centre is a mean and needn't be a level. Weight in a distant band can pull a mark far out, and the centre too.", "The shares of the highest filled and the lowest empty state are means over any states that are degenerate with them. Those within 0.3 eV can differ, since a flatter band nearby can outweigh that state.", "The empty d shell of Cs isn't projected on, so the other atoms' shares take in part of that weight.", "These states are calculated without spin–orbit coupling, which would split Cs 5p and Sb 5p.", "The remaining notes are on the crystal's structure and ground state.", "Without spin–orbit coupling, a narrow gap in r²SCAN+rVV10 of a compound of Sb, Te, Hg or Tl can be too wide as well as too narrow."], "caution": "Some of these results are doubtful; see the notes after them.", "structure": {"cell": {"a": 7.012, "b": 4.934, "c": 7.615, "beta": 91.82}, "sites": [["Cs", "1a", 0, 0, 0], ["Cs", "1b", 0.2099, 0.5, 0.471], ["Na", "1a", 0.4839, 0, 0.7836], ["Li", "1a", 0.5389, 0, 0.1821], ["Li", "1b", 0.6938, 0.5, 0.3153], ["Li", "1b", 0.7073, 0.5, 0.6893], ["Sb", "1a", 0.77, 0, 0.493], ["Sb", "1b", 0.4734, 0.5, 0.0065]], "relaxed_in": "r²SCAN+rVV10", "starting_structure": "a calculated one from the Open Quantum Materials Database"}, "values": {"filled_shells": {"Cs 5p": {"electrons_per_atom": 6.0, "centre_eV": -9.73, "lower_mark_eV": -9.9, "upper_mark_eV": -9.5}, "Sb 5s": {"electrons_per_atom": 1.7, "centre_eV": -7.89, "lower_mark_eV": -8.2, "upper_mark_eV": -7.5}, "Sb 5p": {"electrons_per_atom": 4.8, "centre_eV": -1.03, "lower_mark_eV": -1.9, "upper_mark_eV": -0.4}}, "shares_within_0.3_eV_of_the_valence_band_top_percent": {"Sb 5p": 94, "the rest": 6}, "shares_within_0.3_eV_of_the_conduction_band_bottom_percent": {"Sb 5s": 16, "Sb 5p": 8, "the rest": 76}, "shares_of_the_highest_filled_state_percent": {"Sb 5p": 97, "the rest": 3}, "shares_of_the_lowest_empty_state_percent": {"Sb 5s": 22, "Sb 5p": 3, "the rest": 75}}, "ground_state": {"method": "r²SCAN+rVV10", "program": "our DFT code", "energy_above_hull_meV_per_atom": 22, "magnetic_order": "none"}, "notes_on_the_results": {"notes": ["The highest energy at which Cs 5p holds most of the states is −9.52 eV, and the next band begins 1.25 eV above that.", "The rest of the states lies in shells that aren't named, such as most elements' outer s, or in no orbital, as between the atoms. At the conduction-band bottom it is so large that the named shells are a poor description. Most metals' empty p shells aren't projected on, so their neighbours' counts and shares take in part of that weight."]}, "run_times": {"this_property": ["Our DFT code, r²SCAN+rVV10 single point with density of states (8 atoms, 80 k-points, 704-point k-mesh for the density of states): 43 s on 16 vCPUs (Intel Xeon)."]}}